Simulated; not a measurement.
{"formula": "Na2ZnPH", "space_group": "P2_1/m", "property": "electric field gradients and quadrupole couplings", "method": {"name": "r²SCAN", "program": "dft", "known_error": "In our tests on 74 crystals, 83 quadrupole couplings of various elements lay typically 10% from the measured ones, and within 25% four times in five, though small ones can be far off."}, "notes": ["The gradients are for atoms at rest. Vzz is the tensor's principal value of largest size. A coupling is the size of eQVzz/h, for the isotope's tabulated quadrupole moment Q (Stone, IAEA, INDC(NDS)-0833, 2021). A site's number counts its element's sites in the structure's order.", "Our tests had no ²H.", "The remaining notes are on the crystal's structure and ground state.", "The gap in r²SCAN is typically 20 to 30% too narrow, by our tests."], "caution": "Some of these results are doubtful; see the notes after them.", "values": {"sites": {"Na1": {"Vzz_1e21_V_per_m2": -0.82, "asymmetry": 0.84, "Vzz_axis": "at 85° to the line to its nearest atom, an H", "isotope": "23Na", "quadrupole_coupling_size_MHz": 2.07, "highest_NQR_line_MHz": 1.15}, "Na2": {"Vzz_1e21_V_per_m2": -0.43, "asymmetry": 0.65, "Vzz_axis": "at 60° to the line to its nearest atom, an H", "isotope": "23Na", "quadrupole_coupling_size_MHz": 1.07, "highest_NQR_line_MHz": 0.572}, "Zn": {"Vzz_1e21_V_per_m2": 3.97, "asymmetry": 0.23, "isotope": "67Zn", "quadrupole_coupling_size_MHz": 11.7, "highest_NQR_line_MHz": 3.48}, "P": {"Vzz_1e21_V_per_m2": -1.94, "asymmetry": 0.31}, "H": {"Vzz_1e21_V_per_m2": 0.49, "asymmetry": 0.08, "isotope": "2H", "quadrupole_coupling_size_MHz": 0.034, "highest_NQR_line_MHz": 0.026}}}, "structure": {"cell": {"a": 6.254, "b": 4.001, "c": 7.098, "beta": 107.52}, "sites": [["Na", "2e", 0.1117, 0.25, 0.3771], ["Na", "2e", 0.2639, 0.25, 0.9544], ["Zn", "2e", 0.5717, 0.25, 0.668], ["P", "2e", 0.6369, 0.25, 0.3227], ["H", "2e", 0.8398, 0.25, 0.8301]], "relaxed_in": "r²SCAN", "starting_structure": "a calculated one from the Alexandria database"}, "ground_state": {"method": "r²SCAN", "program": "dft", "energy_above_hull_meV_per_atom": 17, "magnetic_order": "none"}, "notes_on_the_results": {"notes": ["Where the asymmetry is near 1, Vzz's sign and axis say little."]}, "run_times": {"this_property": ["r²SCAN single point with electric field gradients (10 atoms, 240 k-points): 21 s on 4 vCPUs (Intel Xeon)."]}}